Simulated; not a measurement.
{"formula": "SrLaSbTe", "space_group": "R3m", "property": "refractive index and optical absorption", "method": {"name": "r²SCAN+rVV10 by independent particles, moved to HSE06's gap, without excitons, local fields, phonons or spin–orbit coupling", "program": "dft", "known_error": "In our tests on 54 crystals with direct gaps over 1.2 eV, it missed the refractive index measured below the gap by 3% on average, while Abbe numbers were about a quarter too high, and absorption near the edge was often only half the measured."}, "notes": ["Coordinates of k are in the reciprocal axes of the conventional cell.", "The remaining notes are on the crystal's structure and ground state.", "Without spin–orbit coupling, a narrow gap in r²SCAN+rVV10 of a compound of Sb, Te, Hg or Tl can be too wide as well as too narrow.", "With spin–orbit coupling a gap in r²SCAN+rVV10 is usually too narrow, so it needn't be nearer the real one than the gap without."], "caution": "Some of these results are doubtful; see the notes after them.", "values": {"refractive_index_at_long_wavelengths": 3.01, "electronic_permittivity": 9.04, "refractive_index_at_589_nm": 3.52, "refractive_index_at_589_nm_by_polarisation": {"across c": 3.56, "along c": 3.44}, "birefringence_at_long_wavelengths": 0.119, "birefringence_at_589_nm": 0.125, "abbe_number": null, "onset_of_direct_absorption_at_1_per_μm_eV": 1.47, "onset_above_band_gap_eV": 0.56, "onset_of_direct_absorption_at_10_per_μm_eV": 1.73, "direct_absorption_at_589_nm_per_μm": 19, "efficiency_of_an_ideal_solar_cell_0.5_μm_thick_by_direct_absorption_percent": 16.7}, "structure": {"cell": {"a": 4.674, "c": 22.954}, "sites": [["Sr", "3a", 0, 0, 0], ["La", "3a", 0, 0, 0.4928], ["Sb", "3a", 0, 0, 0.7514], ["Te", "3a", 0, 0, 0.2448]], "relaxed_in": "r²SCAN+rVV10", "starting_structure": "a calculated one from the Alexandria database"}, "ground_state": {"method": "r²SCAN+rVV10", "program": "dft", "energy_above_hull_meV_per_atom": 66, "magnetic_order": "none"}, "notes_on_the_results": {"notes": ["Every transition is moved up by 0.26 eV, which makes the least direct gap 1.46 eV, as in HSE06. The band gap in HSE06 is 0.91 eV, and without phonons nothing is absorbed between the two.", "The transition across r²SCAN+rVV10's least direct gap, at the zone-boundary point k = (0, 0.5, 1), is allowed: its Kane energy 2|p|²/m is 1.13 eV, as a mean over polarisations (1.7 across c and 0.00 along c).", "Some polarisation reaches 1 per μm at 1.46 eV, and at 1.62 eV all of them do, a spread of 0.16 eV. By axis, it is first reached at 1.46 eV across c and 1.62 eV along c.", "Up to 8 eV, the mean ε₂, smoothed by 0.1 eV, has peaks of 8.8 at 2.5 eV, 8.3 at 3.4 eV, 9.7 at 4.9 eV and 8.4 at 5.9 eV.", "Light of 589 nm lies above the direct gap, so the index there is the real part of a complex one, which we haven't tested and which can change fast with the wavelength. The mean index doesn't rise from 656 nm to 486, where it is 3.62 and 3.22, so it has no Abbe number.", "Sunlight (AM1.5G) offers 52.1 mA/cm² above the band gap of 0.91 eV, of which a film 500 nm thick on a mirror, with no reflection at its front, absorbs 29.9 by direct transitions. With only the radiative loss of a perfect absorber with that gap, a film's efficiency would be 16.7%. With so indirect a gap a real film also absorbs with a phonon's help, as silicon does, and could be far more efficient.", "If p, d or f levels of Sb and Te form a band edge, spin–orbit coupling mixes them, which can shrink the spread between polarisations. r²SCAN+rVV10 misplaces the f levels of La, so the transitions from or to them are unreliable.", "Spin–orbit coupling, which is left out, narrows the least direct gap by 0.12 eV, and may move the onsets by as much.", "The onsets share the error of HSE06's gap. In our tests on 27 semiconductors to which it gave under 1 eV, HSE06 missed the measured gap by 0.2 eV on average."]}, "run_times": {"this_property": ["HSE06 single point with band energies (4 atoms, 108 k-points, bands at 1 k-point): 10 s on 16 vCPUs (AMD EPYC).", "r²SCAN+rVV10 single point with independent-particle optics (4 atoms, 256 k-points, 69 bands, k·p interpolation between the k-points): 33 s on 4 vCPUs (AMD EPYC).", "r²SCAN+rVV10 single point with independent-particle optics (4 atoms, 256 k-points, 1 k-point for the optics, 25 empty bands): 24 s on 4 vCPUs (AMD EPYC).", "Together these used 6.5 vCPU-minutes."]}}